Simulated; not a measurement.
{"formula": "EuAg3P2S8", "space_group": "C2/c", "property": "Mössbauer parameters", "of": {"nucleus": "151Eu"}, "method": {"name": "r²SCAN", "program": "dft", "known_error": "In our tests its isomer shifts missed 26 measured ones by 1.3 mm/s on average, of a range of 14."}, "notes": ["The parameters are for atoms at rest. Velocities are for the γ ray of 21.54 keV. The coupling is eQVzz, for the ground level's tabulated quadrupole moment Q of +903 mb (Stone, IAEA, INDC(NDS)-0833, 2021).", "The isomer shift is against EuF₃, from the density at the nucleus by a straight line that is fitted to the measured shifts of 26 sites. It spreads the shifts of Eu(II) about half as widely again as they are measured. For Eu(III) it has held only in oxides and a fluoride. Beside Cl and Br, r²SCAN left that ion partly divalent, and its shift 4 mm/s too low. We haven't compared this nucleus's calculated couplings with measured ones.", "Spin–orbit coupling is left out, which can move the gradients at and beside Eu. In our tests it moved some heavy elements' by next to nothing, and Bi's in Bi₂Se₃ by over half.", "The gradients are those of the magnetic state, whose order, uneven filling of the orbitals or slight distortion can give a site a gradient or an asymmetry that the structure's symmetry forbids.", "In a metal, Eu that is really trivalent or of intermediate valence can come out too nearly divalent, with a shift that is several mm/s too low.", "The remaining notes are on the crystal's structure and ground state.", "r²SCAN can make the volume of a compound of divalent Eu 5% too small.", "r²SCAN can choose the wrong magnetic order in a metal."], "caution": "The crystal's structure or ground state is in some doubt; see the notes after the results.", "structure": {"cell": {"a": 16.925, "b": 9.411, "c": 9.568, "beta": 123.32}, "sites": [["Ag", "4e", 0, 0.072, 0.25], ["Ag", "8f", 0.1487, 0.1094, 0.7649], ["Eu", "4e", 0, 0.4637, 0.25], ["P", "8f", 0.0995, 0.2527, 0.0673], ["S", "8f", 0.0407, 0.315, 0.5784], ["S", "8f", 0.1261, 0.0518, 0.0168], ["S", "8f", 0.138, 0.2489, 0.31], ["S", "8f", 0.1725, 0.4013, 0.0282]], "relaxed_in": "r²SCAN", "starting_structure": "a guess, made by putting other elements into another crystal's structure, and relaxing or resizing it with learned potentials"}, "values": {"sites": {"Eu": {"isomer_shift_mm_per_s": -6.2, "quadrupole_coupling_mm_per_s": null}}}, "ground_state": {"method": "r²SCAN", "program": "dft", "energy_above_hull_meV_per_atom": 2, "magnetic_order": "ferromagnetic", "kind_of_order_is_decided_in_this_method": false}, "notes_on_the_results": {"notes": ["At Eu the calculation gives a quadrupole coupling eQVzz of +6.58 mm/s, from Vzz = +5.24 at 71° to its shortest bond (to S) and η = 0.08, with Vzz in 10²¹ V/m².", "No quadrupole coupling is given as a value, since the f shell isn't half full, and this calculation can't be relied on for which of its orbitals are filled.", "No hyperfine field is given, since in our tests at Eu and Gd its contact part was 3 to 8 times the whole measured field.", "The remaining notes are on the crystal's structure and ground state.", "The magnetic order is undecided, since the lowest states are too close to rank with confidence.", "The ground state's Fermi level lies about 0.2 eV below a gap of about 2.3 eV, with 2 holes between them for every 28 atoms. r²SCAN puts europium's filled 4f states too high, which often closes a gap, and then makes its magnetic order unreliable. In that functional the crystal's electrons nearly fill whole bands, so the real one may well be a semiconductor."]}, "run_times": {"this_property": ["r²SCAN single point with electric field gradients, 2 runs (28 atoms, spin-polarised): 60 s (108 k-points) and 4.2 min (180 k-points) on 16 vCPUs."]}}